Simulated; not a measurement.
{"material": "amorphous SiO₂/largely crystalline HfO₂ with an oxide layer of 75% Mg and 25% V", "family": "dipole layers between amorphous silica and largely crystalline hafnia", "design": {"dopant": "V", "codopant": "Mg", "share": 75}, "added_cations_1e14_per_cm2": {"Mg": 5.44, "V": 1.81}, "method": "Learned potentials made this structure. NEP89 quenched the two films, and PET-MAD relaxed them, and then, with every mass set to 25 u, melted the middle of the stack at 5000 K, held it at 3200 K for 4.5 ps, cooled it to 1400 K in 9 ps and then to 100 K, and relaxed it. r²SCAN at 500 eV (PAW, Γ point, dipole correction) then relaxed it for up to 12 steps, towards 0.12 eV/Å. Atoms tagged 0 stayed where the potentials put them, and those tagged 2 moved as one body. The undoped stacks' and crystalline oxides' values were calculated beforehand in the DFT code, with the same PAW files. A threshold shift is the vacuum step of a blank, which is the same stack with a layer of HfO₂, less this stack's.", "check_against_measurements": "This method missed its check: for six elements, differences between mean shifts were 0.32 V off, where 0.25 was allowed and predicting no change gives 0.44. That supports a large change's direction, and not its size. The other quantities are unchecked. No measured shift was compared for V.", "limits": "There is no silicon channel, gate metal or fixed charge, and the layer was put at the interface by hand. The potentials have no explicit long-range electrostatics. PET-MAD's energies favour large dipoles more than r²SCAN's do, so it probably exaggerates differences between layers. The slab's free faces can set its gap. The melt's height is fixed by an assumed volume for each oxide, which the added thickness mostly repeats.", "note": "This is one small glass. Its step scatters from glass to glass by 0.6 to 1.2 V, depending on the layer, so only the mean of many is a prediction. A state's shares are as the DFT code divides it among the atoms, and another division would give other shares.", "zero_of_the_shifts": "The blank only adds HfO₂ to HfO₂, which should shift nothing, yet its vacuum step lies 0.26 ± 0.05 V from that of the stack with no layer, for an unknown cause. So the zero of these shifts is unsure by about that much, and those from the blank were mostly more negative than the measured ones.", "threshold_shift_of_all_cells_V": {"mean": -0.298, "standard_error": 0.081, "cells": 127, "mean_from_the_stack_with_no_layer": -0.029}, "r2SCAN": {"vacuum_step_hafnia_less_silica_eV": -0.553, "slab_gap_eV": 2.522, "highest_filled_state_shares": {"O": 0.93, "Si": 0.0, "Hf": 0.07, "Mg": 0.0, "V": 0.0}, "lowest_empty_state_shares": {"O": 0.28, "Si": 0.01, "Hf": 0.03, "Mg": 0.01, "V": 0.67}, "threshold_shift_V": -0.618, "largest_force_left_eV_per_angstrom": 0.118, "dopants": {"Mg": {"effective_coordination_number": 4.25, "oxygen_bond_angstrom": 2.028, "share_of_its_oxygens_on_Si": 0.36, "share_of_its_oxygens_on_Hf": 0.64}, "V": {"effective_coordination_number": 3.62, "oxygen_bond_angstrom": 1.7, "share_of_its_oxygens_on_Si": 0.12, "share_of_its_oxygens_on_Hf": 0.38}}, "Si_O_Si_bridges": 44, "oxygens_on_one_Si": 8, "O_O_bonds": 0}, "structure_from_the_learned_potentials": {"cell_angstrom": [10.5, 10.5, 28.0], "elements": "O O O O O Si Si O O O O O O O Si O O Si O O O Si Si Si Si O O Si O O O Si O Si O O O O O O O Si O O O Si O Si O O Si Si O O Si O Si O O Si Si O O O Si O Si O O Si O Si Hf Hf Hf Hf Hf O O O O Hf O O Hf O Hf Hf Hf O O O O Hf O Hf O O O O O O O O O O O O O O O Hf Hf O Hf O Hf O O O Hf O Hf O O O O Hf O Hf O Hf Hf Hf O O O O O O O O O Hf O O Mg Mg Mg O O O O O O V Mg Mg O Mg O O V", "tags": "1110111100111110000111101000101100000110110110000100000100101100011000012121212121222121221112221112222122112112122122121111221111112122122122111111111111111111111", "positions_angstrom": [[2.054, 7.841, 15.949], [2.593, 7.362, 10.1], [2.099, 4.501, 9.863], [6.349, 4.383, 5.565], [6.85, 9.011, 9.029], [3.386, 6.943, 11.458], [1.938, 4.312, 11.477], [4.922, 6.466, 11.243], [3.03, 7.819, 5.918], [0.044, 4.913, 8.296], [10.388, 0.044, 10.054], [9.893, 0.995, 12.603], [9.8, 6.355, 13.808], [7.379, 5.08, 10.82], [2.881, 9.904, 11.901], [4.617, 9.996, 6.086], [5.6, 1.878, 5.572], [1.66, 4.864, 8.352], [2.139, 3.711, 7.32], [2.61, 5.677, 12.115], [7.292, 7.645, 11.204], [7.781, 3.513, 10.648], [2.469, 8.725, 9.213], [7.954, 4.515, 5.83], [6.436, 6.37, 10.65], [3.749, 8.804, 8.266], [10.024, 2.492, 7.251], [2.183, 3.877, 5.699], [6.626, 2.785, 9.786], [4.959, 3.397, 7.645], [9.8, 8.804, 12.183], [9.633, 10.378, 11.542], [3.728, 3.622, 5.269], [8.817, 10.15, 5.966], [9.662, 0.844, 5.234], [1.021, 2.878, 5.104], [1.15, 9.013, 8.264], [3.28, 8.345, 12.375], [6.302, 6.462, 9.039], [2.187, 6.271, 7.757], [0.525, 3.977, 12.116], [4.155, 2.131, 11.5], [5.723, 0.973, 8.044], [9.284, 8.406, 9.54], [2.519, 9.896, 10.338], [6.803, 7.678, 8.116], [1.872, 5.429, 5.29], [10.202, 9.527, 8.748], [5.679, 7.827, 6.947], [4.073, 0.544, 12.015], [5.149, 3.364, 6.017], [10.038, 2.383, 5.623], [9.385, 9.998, 7.467], [8.171, 4.303, 7.445], [5.798, 0.552, 6.462], [4.233, 2.184, 9.904], [9.48, 3.697, 8.193], [8.848, 3.365, 5.083], [7.97, 8.122, 14.143], [4.233, 8.568, 6.752], [7.881, 8.846, 10.278], [9.102, 3.3, 9.711], [7.244, 10.468, 6.082], [8.555, 5.945, 5.313], [9.135, 7.288, 6.032], [2.758, 2.909, 11.885], [5.42, 2.358, 8.811], [8.223, 7.359, 7.391], [0.26, 7.228, 6.21], [1.817, 6.752, 6.245], [8.934, 8.699, 5.231], [9.522, 7.987, 13.557], [1.038, 1.422, 22.48], [10.402, 4.776, 18.764], [3.632, 3.173, 21.396], [7.834, 6.792, 17.49], [8.88, 6.673, 21.372], [4.144, 4.946, 17.05], [2.516, 4.921, 21.1], [9.097, 6.636, 19.193], [7.761, 4.924, 21.088], [5.108, 4.867, 18.894], [5.003, 3.177, 22.869], [7.445, 10.167, 22.906], [6.297, 1.421, 22.492], [6.84, 8.519, 17.042], [3.633, 6.674, 21.393], [2.623, 3.4, 16.449], [8.878, 10.172, 21.371], [2.189, 3.17, 22.917], [9.529, 2.077, 16.844], [6.334, 6.612, 18.792], [3.872, 10.144, 19.258], [6.298, 4.922, 22.489], [10.247, 3.172, 22.847], [1.042, 4.92, 22.482], [3.996, 3.214, 19.378], [1.915, 10.459, 13.038], [1.233, 9.688, 18.049], [5.042, 1.429, 20.91], [5.043, 8.423, 20.909], [7.446, 6.673, 22.903], [2.188, 6.673, 22.909], [1.807, 5.276, 15.892], [7.762, 8.422, 21.085], [10.29, 1.426, 20.891], [9.197, 3.276, 19.274], [3.158, 1.641, 17.484], [10.29, 8.426, 20.892], [5.244, 0.196, 17.176], [2.131, 2.273, 14.793], [6.299, 8.42, 22.487], [0.367, 6.739, 15.792], [7.446, 3.174, 22.905], [1.041, 8.424, 22.48], [1.309, 3.684, 17.998], [3.631, 10.176, 21.392], [5.002, 10.176, 22.864], [6.752, 5.715, 13.286], [2.187, 10.173, 22.913], [3.006, 10.172, 17.398], [1.042, 6.614, 18.098], [5.158, 1.546, 18.751], [6.46, 0.002, 19.301], [10.248, 6.674, 22.847], [5.002, 6.674, 22.869], [4.502, 2.9, 15.436], [5.604, 8.856, 18.838], [6.155, 3.271, 18.042], [10.329, 8.503, 18.736], [9.512, 7.836, 16.935], [2.952, 6.618, 17.335], [8.879, 3.173, 21.372], [5.584, 9.515, 15.65], [2.514, 1.425, 21.097], [10.29, 4.921, 20.894], [9.349, 5.03, 16.856], [2.517, 8.426, 21.099], [5.04, 4.927, 20.91], [3.535, 10.151, 15.27], [10.246, 10.178, 22.846], [7.761, 1.422, 21.094], [4.172, 8.356, 17.308], [3.978, 1.459, 14.262], [8.033, 10.236, 11.089], [6.868, 5.835, 15.939], [6.973, 2.098, 13.486], [9.77, 1.438, 18.826], [0.749, 2.17, 13.304], [0.13, 8.509, 14.601], [9.236, 10.071, 19.206], [7.512, 3.109, 15.232], [5.171, 2.571, 12.671], [8.063, 3.11, 12.178], [3.688, 6.433, 19.23], [6.748, 6.828, 14.438], [5.949, 3.935, 16.146], [9.36, 4.546, 12.96], [5.308, 7.726, 14.556], [1.986, 9.102, 14.449], [5.925, 0.541, 14.419], [10.027, 3.431, 14.55], [9.077, 3.372, 15.934]]}, "structure_after_r2SCAN": {"cell_angstrom": [10.5, 10.5, 28.0], "elements": "O O O O O Si Si O O O O O O O Si O O Si O O O Si Si Si Si O O Si O O O Si O Si O O O O O O O Si O O O Si O Si O O Si Si O O Si O Si O O Si Si O O O Si O Si O O Si O Si Hf Hf Hf Hf Hf O O O O Hf O O Hf O Hf Hf Hf O O O O Hf O Hf O O O O O O O O O O O O O O O Hf Hf O Hf O Hf O O O Hf O Hf O O O O Hf O Hf O Hf Hf Hf O O O O O O O O O Hf O O Mg Mg Mg O O O O O O V Mg Mg O Mg O O V", "tags": "1110111100111110000111101000101100000110110110000100000100101100011000012121212121222121221112221112222122112112122122121111221111112122122122111111111111111111111", "positions_angstrom": [[2.412, 7.805, 15.76], [2.563, 7.418, 10.123], [2.163, 4.521, 9.847], [6.349, 4.383, 5.565], [6.876, 9.008, 9.038], [3.376, 7.004, 11.468], [2.059, 4.307, 11.465], [4.912, 6.549, 11.25], [3.03, 7.819, 5.918], [0.044, 4.913, 8.296], [10.385, 0.067, 10.026], [9.921, 0.983, 12.608], [10.025, 6.296, 13.681], [7.24, 5.011, 10.752], [2.928, 9.994, 11.86], [4.617, 9.996, 6.086], [5.6, 1.878, 5.572], [1.66, 4.864, 8.352], [2.139, 3.711, 7.32], [2.616, 5.724, 12.112], [7.342, 7.595, 11.182], [7.804, 3.502, 10.633], [2.468, 8.763, 9.212], [7.954, 4.515, 5.83], [6.411, 6.368, 10.64], [3.749, 8.804, 8.266], [10.024, 2.492, 7.251], [2.183, 3.877, 5.699], [6.699, 2.689, 9.766], [4.959, 3.397, 7.645], [9.987, 8.791, 12.098], [9.69, 10.362, 11.538], [3.728, 3.622, 5.269], [8.817, 10.15, 5.966], [9.662, 0.844, 5.234], [1.021, 2.878, 5.104], [1.15, 9.013, 8.264], [3.281, 8.426, 12.375], [6.259, 6.484, 9.032], [2.187, 6.271, 7.757], [0.676, 3.847, 12.07], [4.319, 2.154, 11.464], [5.723, 0.973, 8.044], [9.31, 8.39, 9.53], [2.551, 9.966, 10.305], [6.803, 7.678, 8.116], [1.872, 5.429, 5.29], [10.202, 9.527, 8.748], [5.679, 7.827, 6.947], [4.174, 0.565, 11.972], [5.149, 3.364, 6.017], [10.038, 2.383, 5.623], [9.385, 9.998, 7.467], [8.171, 4.303, 7.445], [5.798, 0.552, 6.462], [4.269, 2.206, 9.872], [9.48, 3.697, 8.193], [8.848, 3.365, 5.083], [8.244, 8.099, 14.072], [4.233, 8.568, 6.752], [7.912, 8.817, 10.28], [9.132, 3.317, 9.707], [7.244, 10.468, 6.082], [8.555, 5.945, 5.313], [9.135, 7.288, 6.032], [2.994, 3.001, 11.904], [5.459, 2.362, 8.797], [8.223, 7.359, 7.391], [0.26, 7.228, 6.21], [1.817, 6.752, 6.245], [8.934, 8.699, 5.231], [9.778, 7.927, 13.459], [1.449, 1.501, 22.344], [10.772, 4.842, 18.646], [4.044, 3.251, 21.259], [8.208, 6.849, 17.351], [9.292, 6.751, 21.236], [4.513, 5.009, 16.916], [2.928, 5.0, 20.964], [9.492, 6.707, 19.062], [8.172, 5.002, 20.952], [5.498, 4.944, 18.76], [5.415, 3.255, 22.733], [7.857, 10.245, 22.769], [6.709, 1.499, 22.356], [7.212, 8.568, 16.903], [4.045, 6.753, 21.257], [2.957, 3.446, 16.34], [9.29, 10.251, 21.235], [2.601, 3.248, 22.78], [9.779, 2.055, 16.757], [6.738, 6.679, 18.674], [4.276, 10.215, 19.13], [6.709, 5.001, 22.353], [10.659, 3.25, 22.711], [1.454, 4.998, 22.346], [4.398, 3.296, 19.241], [1.98, 10.57, 13.0], [1.64, 9.673, 17.877], [5.454, 1.507, 20.774], [5.454, 8.501, 20.772], [7.858, 6.751, 22.767], [2.6, 6.751, 22.773], [2.152, 5.264, 15.755], [8.174, 8.5, 20.948], [10.701, 1.504, 20.754], [9.548, 3.36, 19.143], [3.581, 1.715, 17.377], [10.702, 8.505, 20.756], [5.622, 0.244, 17.043], [2.426, 2.256, 14.756], [6.711, 8.498, 22.351], [0.723, 6.718, 15.673], [7.857, 3.252, 22.769], [1.453, 8.502, 22.344], [1.626, 3.682, 17.871], [4.042, 10.254, 21.256], [5.413, 10.254, 22.728], [6.891, 5.704, 13.208], [2.599, 10.251, 22.777], [3.395, 10.255, 17.292], [1.414, 6.627, 17.928], [5.559, 1.625, 18.613], [6.864, 0.072, 19.148], [10.66, 6.752, 22.71], [5.413, 6.752, 22.732], [4.834, 2.972, 15.288], [5.995, 8.929, 18.707], [6.539, 3.351, 17.891], [10.701, 8.558, 18.6], [9.893, 7.875, 16.802], [3.335, 6.677, 17.192], [9.29, 3.252, 21.236], [5.913, 9.526, 15.541], [2.926, 1.503, 20.961], [10.702, 4.999, 20.758], [9.68, 5.057, 16.741], [2.928, 8.504, 20.963], [5.452, 5.006, 20.773], [3.832, 10.177, 15.16], [10.657, 10.257, 22.71], [8.173, 1.5, 20.958], [4.541, 8.427, 17.167], [4.275, 1.496, 14.202], [8.082, 10.173, 11.137], [7.193, 5.874, 15.84], [7.246, 2.066, 13.439], [10.094, 1.52, 18.712], [0.961, 2.019, 13.286], [0.451, 8.431, 14.436], [9.643, 10.136, 19.058], [7.816, 3.156, 15.127], [5.425, 2.533, 12.562], [8.211, 3.154, 12.141], [4.08, 6.515, 19.082], [6.988, 6.831, 14.338], [6.258, 4.02, 16.009], [9.578, 4.454, 12.944], [5.56, 7.745, 14.473], [2.28, 9.108, 14.341], [6.214, 0.551, 14.302], [10.339, 3.388, 14.513], [9.366, 3.377, 15.874]]}, "run_times": ["melt and quench of 2 cells with the learned potential PET-MAD, 64 runs (163 atoms): 3,228 to 6,364 s each on 4 vCPUs (AMD EPYC, Intel Xeon).", "r²SCAN relaxation, 128 runs (163 atoms): 107 to 753 s each on 16 vCPUs (AMD EPYC, Intel Xeon).", "HSE06 single point, 4 runs (163 atoms): 547 to 902 s each on 16 vCPUs (AMD EPYC, Intel Xeon)."]}